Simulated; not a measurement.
{"formula": "Tl4Sb2S5", "space_group": "Cm", "property": "electric field gradients and quadrupole couplings", "method": {"name": "r²SCAN+rVV10", "program": "dft", "known_error": "In our tests on 74 crystals, 83 quadrupole couplings of various elements lay typically 10% from the measured ones, and within 25% four times in five, though small ones can be far off."}, "notes": ["The gradients are for atoms at rest. Vzz is the tensor's principal value of largest size. A coupling is the size of eQVzz/h, for the isotope's tabulated quadrupole moment Q (Stone, IAEA, INDC(NDS)-0833, 2021). A site's number counts its element's sites in the structure's order.", "Spin–orbit coupling is left out, which can move the gradients at and beside Tl and Sb. In our tests it moved some heavy elements' by next to nothing, and Bi's in Bi₂Se₃ by over half.", "We haven't compared a gradient at Tl1, Tl2, Tl3 and Tl4 with measurement, so the known error doesn't cover it.", "The remaining notes are on the crystal's structure and ground state.", "Without spin–orbit coupling, a narrow gap in r²SCAN+rVV10 of a compound of Sb, Te, Hg or Tl can be too wide as well as too narrow."], "caution": "Some of these results are doubtful; see the notes after them.", "structure": {"cell": {"a": 9.893, "b": 7.46, "c": 8.921, "beta": 109.28}, "sites": [["Tl", "2a", 0, 0, 0], ["Tl", "2a", 0.0071, 0, 0.5658], ["Tl", "2a", 0.2616, 0, 0.387], ["Tl", "2a", 0.5873, 0, 0.6754], ["Sb", "2a", 0.3466, 0, 0.9195], ["Sb", "2a", 0.6254, 0, 0.3034], ["S", "2a", 0.6152, 0, 0.0216], ["S", "4b", 0.3256, 0.2436, 0.732], ["S", "4b", 0.4602, 0.2464, 0.2764]], "relaxed_in": "r²SCAN+rVV10", "starting_structure": "a calculated one from the Alexandria database"}, "values": {"sites": {"Tl1": {"Vzz_1e21_V_per_m2": 11.9, "asymmetry": 0.66}, "Tl2": {"Vzz_1e21_V_per_m2": 7.68, "asymmetry": 0.58}, "Tl3": {"Vzz_1e21_V_per_m2": -10.0, "asymmetry": 0.98}, "Tl4": {"Vzz_1e21_V_per_m2": 12.4, "asymmetry": 0.76}, "Sb1": {"Vzz_1e21_V_per_m2": -24.9, "asymmetry": 0.31, "Vzz_axis": "at 56° to its shortest bond (to S)", "isotope": "121Sb", "quadrupole_coupling_size_MHz": 326, "highest_NQR_line_MHz": 96.1}, "Sb2": {"Vzz_1e21_V_per_m2": -27.4, "asymmetry": 0.39, "Vzz_axis": "at 55° to its shortest bond (to S)", "isotope": "121Sb", "quadrupole_coupling_size_MHz": 360, "highest_NQR_line_MHz": 105}, "S1": {"Vzz_1e21_V_per_m2": -15.4, "asymmetry": 0.35, "isotope": "33S", "quadrupole_coupling_size_MHz": 25.9, "highest_NQR_line_MHz": 13.2}, "S2": {"Vzz_1e21_V_per_m2": 11.0, "asymmetry": 0.08, "isotope": "33S", "quadrupole_coupling_size_MHz": 18.5, "highest_NQR_line_MHz": 9.25}, "S3": {"Vzz_1e21_V_per_m2": 12.1, "asymmetry": 0.19, "isotope": "33S", "quadrupole_coupling_size_MHz": 20.3, "highest_NQR_line_MHz": 10.2}}}, "ground_state": {"method": "r²SCAN+rVV10", "program": "dft", "energy_above_hull_meV_per_atom": 43, "magnetic_order": "none"}, "notes_on_the_results": {"notes": ["By Löwdin's projections, Sb1's p orbital along the axis of Vzz holds 1.00 electrons, and the two across it 0.74 each on average; Sb2's p orbital along the axis of Vzz holds 1.04 electrons, and the two across it 0.75 each on average. These counts move charge from anions to cations, so they compare only between sites with like neighbours, and to about 0.03 electron. In our tests such counts followed large changes of a gradient, but not always those of about 10%.", "Where the asymmetry is near 1, Vzz's sign and axis say little."]}, "run_times": {"this_property": ["r²SCAN+rVV10 single point with electric field gradients (11 atoms, 147 k-points): 17 s on 16 vCPUs (Intel Xeon).", "r²SCAN+rVV10 single point (11 atoms, 147 k-points): 11 s on 16 vCPUs (AMD EPYC).", "Together these used 7.5 vCPU-minutes."]}}